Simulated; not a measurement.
{"formula": "Ta2FeCo", "space_group": "Amm2", "property": "orbital make-up of the electronic states", "method": {"name": "r²SCAN, with Löwdin's projections of the states", "program": "our DFT code", "known_error": "In our tests on 61 crystals, our DFT code and VASP agreed within 0.05 eV on a centre and 1 point on a share nine times in ten, but another choice of orbitals often changes a share by 10 to 60% of itself, and typically moves a centre by 0.1 eV, or by 0.3 for an early metal's d and 0.7 for a metal's p."}, "notes": ["Our DFT code projects the states on free atoms' orbitals, made orthogonal by Löwdin's method, and our own script averages over energy, so counts and shares are approximate.", "A shell's centre is the mean energy of the middle 80% of its filled states, over all its element's atoms, and its marks are the means around their 10% and 90% points. Its count includes its share of the bonds, so a formally empty shell has one too.", "Energies are from the Fermi level, and states are counted down to −12 eV, or −17 for Ta 5d. A shell may have gaps between its marks, so its centre is a mean and needn't be a level. Weight in a distant band can pull a mark far out, and the centre too.", "Densities of states are of both spins, and are converged to about 5%, except beside narrow peaks and in dips. Those at the Fermi level are averaged over about 0.1 eV, so beside a steep edge they take in its tail.", "The rest of the states lies in shells that aren't named, such as most elements' outer s, or in no orbital, as between the atoms. Most metals' empty p shells aren't projected on, so their neighbours' counts and shares take in part of that weight.", "These states are calculated without spin–orbit coupling, which would split Ta 5d.", "The remaining notes are on the crystal's structure and ground state.", "r²SCAN puts the magnetic metals Cr, Fe and Co too low in energy beside many of their compounds, so one that has been made can seem unstable, most of all where that element is among its competing phases.", "r²SCAN can give a metal moments that are too large, or that the real one lacks, and can choose the wrong order."], "structure": {"cell": {"a": 3.998, "b": 2.983, "c": 9.481}, "sites": [["Ta", "2a", 0, 0, 0], ["Ta", "2b", 0.5, 0, 0.2834], ["Fe", "2a", 0, 0, 0.7331], ["Co", "2b", 0.5, 0, 0.5528]], "relaxed_in": "r²SCAN", "starting_structure": "a calculated one from the Alexandria database"}, "values": {"filled_shells": {"Ta 5d": {"electrons_per_atom": 4.1, "centre_eV": -2.64, "lower_mark_eV": -4.6, "upper_mark_eV": -0.6}, "Fe 3d": {"electrons_per_atom": 6.9, "centre_eV": -1.78, "lower_mark_eV": -3.6, "upper_mark_eV": -0.5}, "Co 3d": {"electrons_per_atom": 7.8, "centre_eV": -2.16, "lower_mark_eV": -3.8, "upper_mark_eV": -0.7}}, "states_at_the_fermi_level_per_eV_per_atom": 0.69, "mean_states_per_eV_per_atom_in_ranges_from_the_fermi_level": {"−1.5 to 0 eV": 1.35, "−0.3 to 0 eV": 0.84, "0 to 0.3 eV": 0.5, "0 to 1.5 eV": 0.7}, "shares_at_the_fermi_level_percent": {"Ta 5d": 41, "Fe 3d": 25, "Co 3d": 18, "the rest": 15}, "states_at_the_fermi_level_per_eV_per_atom_of_its_element": {"Ta 5d": 0.56, "Fe 3d": 0.69, "Co 3d": 0.51}}, "ground_state": {"method": "r²SCAN", "program": "our DFT code", "energy_above_hull_meV_per_atom": 149, "magnetic_order": "ferrimagnetic", "kind_of_order_is_decided_in_this_method": false}, "notes_on_the_results": {"notes": ["Within 1.5 eV of the Fermi level the density of states, per eV and atom and averaged over about 0.1 eV, is highest (1.76) at −1.15 eV. Within 1.5 eV of the Fermi level it is lowest (0.24) at +0.55 eV."]}, "run_times": {"this_property": ["Our DFT code, r²SCAN single point with density of states (4 atoms, 1,296 k-points, 8,993-point k-mesh for the density of states, spin-polarised): 66 s on 16 vCPUs (AMD EPYC)."]}}